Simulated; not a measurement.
{"material": "amorphous Sc₀.₇Hf₀.₃O₁.₄₁N₀.₁₆ on GaN", "family": "amorphous insulators on GaN and silicon carbide", "design": {"channel": "GaN", "host": "Sc", "guest": "Hf", "share": 0.3, "nitrogen": 0.1}, "what": "one periodic stack of amorphous Sc₀.₇Hf₀.₃O₁.₄₁N₀.₁₆ and GaN(0001), with two interfaces", "formula": "Ga120Hf13Sc30H18N128O68", "method": "Quenched from the melt with the learned potential PET-MAD, and partly relaxed in r²SCAN with the channel's inner planes held. The barriers use this stack's line-up, HSE06 edges for the channel, and dielectric-dependent PBE0 edges for the vibrating glass. The channel is two mirrored halves, whose backs are capped with hydrogen and face each other across a gap.", "check_against_measurements": {"summary": "Barriers for holes were compared with 18 photoemission values from three groups, mostly of simple oxides on GaN. A change of insulator within one group's values was 0.63 eV off, against 1.03 eV for predicting no change, but among the metal oxides alone it was hardly better than predicting no change. Barriers for electrons failed the same check (1.6 eV off, no better than no change), and oxynitrides, the interface's own dipole and the other properties are unchecked.", "properties": {"barrier for holes": {"bar": "missed, with an error in a change of 0.63 eV, where 0.5 was allowed and predicting no change gives 1.03", "least_change_taken_as_resolved": "0.65 eV"}}, "failed": {"barrier for electrons": "an error in a change of 1.63 eV, against a bar of 0.50 and 1.60 for predicting no change"}}, "known_limit": "Against 12 measured cases on GaN and SiC, ten of this method's conduction edges were within about 0.8 eV, as often high as low. MgO's was about 3 eV too low, and that of an oxide of Al and Ti 1.5 eV too high. So a change in the barrier for electrons between insulators was no better than predicting none.", "caveats": ["By our own rule, a cell is partly crystallised if its cations' strongest Bragg peak is over half a perfect crystal's. Glassy ones have 0.15 to 0.4 of it, and some lie between.", "The hybrid's gaps of these glasses can miss those of real films by about 2 eV either way. Silica's is 9.9 eV against a measured 8.9 (Afanas'ev and Stesmans, 2000), and MgO's barriers on GaN are 2.3 eV for holes and 0.1 for electrons, against a measured 1.2 and 2.8 (Supardan and colleagues, 2019)."], "quench_ps": 13.8, "partly_crystallised": false, "strongest_bragg_peak_of_the_cations": 0.385, "barriers_ev": {"electrons": 1.399, "holes": 0.37}, "r2scan_gap_at_one_k_point_ev": 2.212, "largest_force_left_ev_angstrom": 0.069, "structure_from_learned_potential": {"lattice_angstrom": [[9.567, 5.524, 0.0], [-9.567, 5.524, 0.0], [0.0, 0.0, 44.539]], "sites_fractional": [["Ga", 0.9989, 0.4959, 0.6289], ["Ga", 0.168, 0.8313, 0.6286], ["Ga", 0.0009, 0.9975, 0.6298], ["Ga", 0.1679, 0.3293, 0.6294], ["Ga", 0.3321, 0.6624, 0.6282], ["Ga", 0.3328, 0.1638, 0.6331], ["Ga", 0.5008, 0.4987, 0.6283], ["Ga", 0.6661, 0.8324, 0.6292], ["Ga", 0.5014, 0.9977, 0.6308], ["Ga", 0.6636, 0.3289, 0.6301], ["Ga", 0.8346, 0.6644, 0.6303], ["Ga", 0.8341, 0.1632, 0.6303], ["N", 0.1647, 0.6632, 0.615], ["N", 0.3363, 0.9999, 0.6161], ["N", 0.1683, 0.1635, 0.6157], ["N", 0.3329, 0.4967, 0.615], ["N", 0.4989, 0.8313, 0.6156], ["N", 0.4982, 0.3295, 0.6161], ["N", 0.6679, 0.6662, 0.6153], ["N", 0.8343, 0.9976, 0.6158], ["N", 0.6672, 0.1631, 0.6161], ["N", 0.8313, 0.4962, 0.6159], ["N", 0.0006, 0.831, 0.6158], ["N", 0.0005, 0.3291, 0.6154], ["Ga", 0.1662, 0.6663, 0.5712], ["Ga", 0.3343, 0.0009, 0.5721], ["Ga", 0.1675, 0.1662, 0.5719], ["Ga", 0.3331, 0.4993, 0.5712], ["Ga", 0.5001, 0.8337, 0.5715], ["Ga", 0.4993, 0.332, 0.572], ["Ga", 0.6671, 0.6668, 0.5715], ["Ga", 0.8338, 0.0, 0.5717], ["Ga", 0.6668, 0.166, 0.5719], ["Ga", 0.8328, 0.4995, 0.5718], ["Ga", 0.9999, 0.8331, 0.5717], ["Ga", 0.0001, 0.3324, 0.5716], ["N", 0.0, 0.5, 0.5573], ["N", 0.1667, 0.8333, 0.5573], ["N", 0.0, 0.0, 0.5573], ["N", 0.1667, 0.3333, 0.5573], ["N", 0.3333, 0.6667, 0.5573], ["N", 0.3333, 0.1667, 0.5573], ["N", 0.5, 0.5, 0.5573], ["N", 0.6667, 0.8333, 0.5573], ["N", 0.5, 0.0, 0.5573], ["N", 0.6667, 0.3333, 0.5573], ["N", 0.8333, 0.6667, 0.5573], ["N", 0.8333, 0.1667, 0.5573], ["Ga", 0.0, 0.5, 0.5133], ["Ga", 0.1667, 0.8333, 0.5133], ["Ga", 0.0, 0.0, 0.5133], ["Ga", 0.1667, 0.3333, 0.5133], ["Ga", 0.3333, 0.6667, 0.5133], ["Ga", 0.3333, 0.1667, 0.5133], ["Ga", 0.5, 0.5, 0.5133], ["Ga", 0.6667, 0.8333, 0.5133], ["Ga", 0.5, 0.0, 0.5133], ["Ga", 0.6667, 0.3333, 0.5133], ["Ga", 0.8333, 0.6667, 0.5133], ["Ga", 0.8333, 0.1667, 0.5133], ["N", 0.1667, 0.6667, 0.499], ["N", 0.3333, 1.0, 0.499], ["N", 0.1667, 0.1667, 0.499], ["N", 0.3333, 0.5, 0.499], ["N", 0.5, 0.8333, 0.499], ["N", 0.5, 0.3333, 0.499], ["N", 0.6667, 0.6667, 0.499], ["N", 0.8333, 1.0, 0.499], ["N", 0.6667, 0.1667, 0.499], ["N", 0.8333, 0.5, 0.499], ["N", 0.0, 0.8333, 0.499], ["N", 1.0, 0.3333, 0.499], ["Ga", 0.1667, 0.6667, 0.455], ["Ga", 0.3333, 1.0, 0.455], ["Ga", 0.1667, 0.1667, 0.455], ["Ga", 0.3333, 0.5, 0.455], ["Ga", 0.5, 0.8333, 0.455], ["Ga", 0.5, 0.3333, 0.455], ["Ga", 0.6667, 0.6667, 0.455], ["Ga", 0.8333, 1.0, 0.455], ["Ga", 0.6667, 0.1667, 0.455], ["Ga", 0.8333, 0.5, 0.455], ["Ga", 0.0, 0.8333, 0.455], ["Ga", 1.0, 0.3333, 0.455], ["N", 0.0, 0.5, 0.4406], ["N", 0.1667, 0.8333, 0.4406], ["N", 0.0, 0.0, 0.4406], ["N", 0.1667, 0.3333, 0.4406], ["N", 0.3333, 0.6667, 0.4406], ["N", 0.3333, 0.1667, 0.4406], ["N", 0.5, 0.5, 0.4406], ["N", 0.6667, 0.8333, 0.4406], ["N", 0.5, 0.0, 0.4406], ["N", 0.6667, 0.3333, 0.4406], ["N", 0.8333, 0.6667, 0.4406], ["N", 0.8333, 0.1667, 0.4406], ["Ga", 0.0, 0.5, 0.3967], ["Ga", 0.1667, 0.8333, 0.3967], ["Ga", 0.0, 0.0, 0.3967], ["Ga", 0.1667, 0.3333, 0.3967], ["Ga", 0.3333, 0.6667, 0.3967], ["Ga", 0.3333, 0.1667, 0.3967], ["Ga", 0.5, 0.5, 0.3967], ["Ga", 0.6667, 0.8333, 0.3967], ["Ga", 0.5, 0.0, 0.3967], ["Ga", 0.6667, 0.3333, 0.3967], ["Ga", 0.8333, 0.6667, 0.3967], ["Ga", 0.8333, 0.1667, 0.3967], ["N", 0.1667, 0.6667, 0.3823], ["N", 0.3333, 1.0, 0.3823], ["N", 0.1667, 0.1667, 0.3823], ["N", 0.3333, 0.5, 0.3823], ["N", 0.5, 0.8333, 0.3823], ["N", 0.5, 0.3333, 0.3823], ["N", 0.6667, 0.6667, 0.3823], ["N", 0.8333, 1.0, 0.3823], ["N", 0.6667, 0.1667, 0.3823], ["N", 0.8333, 0.5, 0.3823], ["N", 0.0, 0.8333, 0.3823], ["N", 1.0, 0.3333, 0.3823], ["H", 0.3333, 1.0, 0.3594], ["H", 0.1667, 0.1667, 0.3594], ["H", 0.3333, 0.5, 0.3594], ["H", 0.5, 0.8333, 0.3594], ["H", 0.6667, 0.6667, 0.3594], ["H", 0.6667, 0.1667, 0.3594], ["H", 0.8333, 0.5, 0.3594], ["H", 0.0, 0.8333, 0.3594], ["H", 1.0, 0.3333, 0.3594], ["Ga", 0.0061, 0.5018, 0.9997], ["Ga", 0.1692, 0.8352, 0.0], ["Ga", 0.0037, 0.0003, 0.9989], ["Ga", 0.1706, 0.3328, 0.9984], ["Ga", 0.3349, 0.6651, 0.0014], ["Ga", 0.3383, 0.1654, 0.9991], ["Ga", 0.503, 0.4979, 0.0019], ["Ga", 0.6732, 0.8324, 0.0041], ["Ga", 0.5047, 0.0018, 0.0028], ["Ga", 0.6711, 0.3318, 0.9989], ["Ga", 0.839, 0.6666, 0.9998], ["Ga", 0.8391, 0.1688, 0.9986], ["N", 0.1698, 0.6682, 0.0143], ["N", 0.3361, 1.0, 0.0147], ["N", 0.1717, 0.1678, 0.0134], ["N", 0.3349, 0.4985, 0.0143], ["N", 0.5022, 0.8315, 0.0151], ["N", 0.5045, 0.3308, 0.014], ["N", 0.6702, 0.6636, 0.0157], ["N", 0.8393, 0.0038, 0.0141], ["N", 0.6736, 0.1678, 0.0146], ["N", 0.8374, 0.4974, 0.014], ["N", 0.0028, 0.8357, 0.0148], ["N", 0.0059, 0.335, 0.0136], ["Ga", 0.1665, 0.6669, 0.0584], ["Ga", 0.333, 0.0001, 0.0585], ["Ga", 0.1674, 0.167, 0.0576], ["Ga", 0.333, 0.4992, 0.0584], ["Ga", 0.4999, 0.8329, 0.059], ["Ga", 0.5007, 0.3322, 0.0581], ["Ga", 0.6675, 0.6657, 0.0591], ["Ga", 0.8354, 0.0019, 0.0583], ["Ga", 0.6686, 0.1678, 0.0584], ["Ga", 0.8337, 0.4995, 0.0579], ["Ga", 0.0001, 0.8339, 0.0582], ["Ga", 0.001, 0.3337, 0.0577], ["N", 0.0, 0.5, 0.0727], ["N", 0.1667, 0.8333, 0.0727], ["N", 0.0, 0.0, 0.0727], ["N", 0.1667, 0.3333, 0.0727], ["N", 0.3333, 0.6667, 0.0727], ["N", 0.3333, 0.1667, 0.0727], ["N", 0.5, 0.5, 0.0727], ["N", 0.6667, 0.8333, 0.0727], ["N", 0.5, 0.0, 0.0727], ["N", 0.6667, 0.3333, 0.0727], ["N", 0.8333, 0.6667, 0.0727], ["N", 0.8333, 0.1667, 0.0727], ["Ga", 0.0, 0.5, 0.1166], ["Ga", 0.1667, 0.8333, 0.1166], ["Ga", 0.0, 0.0, 0.1166], ["Ga", 0.1667, 0.3333, 0.1166], ["Ga", 0.3333, 0.6667, 0.1166], ["Ga", 0.3333, 0.1667, 0.1166], ["Ga", 0.5, 0.5, 0.1166], ["Ga", 0.6667, 0.8333, 0.1166], ["Ga", 0.5, 0.0, 0.1166], ["Ga", 0.6667, 0.3333, 0.1166], ["Ga", 0.8333, 0.6667, 0.1166], ["Ga", 0.8333, 0.1667, 0.1166], ["N", 0.1667, 0.6667, 0.131], ["N", 0.3333, 1.0, 0.131], ["N", 0.1667, 0.1667, 0.131], ["N", 0.3333, 0.5, 0.131], ["N", 0.5, 0.8333, 0.131], ["N", 0.5, 0.3333, 0.131], ["N", 0.6667, 0.6667, 0.131], ["N", 0.8333, 1.0, 0.131], ["N", 0.6667, 0.1667, 0.131], ["N", 0.8333, 0.5, 0.131], ["N", 0.0, 0.8333, 0.131], ["N", 1.0, 0.3333, 0.131], ["Ga", 0.1667, 0.6667, 0.1749], ["Ga", 0.3333, 1.0, 0.1749], ["Ga", 0.1667, 0.1667, 0.1749], ["Ga", 0.3333, 0.5, 0.1749], ["Ga", 0.5, 0.8333, 0.1749], ["Ga", 0.5, 0.3333, 0.1749], ["Ga", 0.6667, 0.6667, 0.1749], ["Ga", 0.8333, 1.0, 0.1749], ["Ga", 0.6667, 0.1667, 0.1749], ["Ga", 0.8333, 0.5, 0.1749], ["Ga", 0.0, 0.8333, 0.1749], ["Ga", 1.0, 0.3333, 0.1749], ["N", 0.0, 0.5, 0.1893], ["N", 0.1667, 0.8333, 0.1893], ["N", 0.0, 0.0, 0.1893], ["N", 0.1667, 0.3333, 0.1893], ["N", 0.3333, 0.6667, 0.1893], ["N", 0.3333, 0.1667, 0.1893], ["N", 0.5, 0.5, 0.1893], ["N", 0.6667, 0.8333, 0.1893], ["N", 0.5, 0.0, 0.1893], ["N", 0.6667, 0.3333, 0.1893], ["N", 0.8333, 0.6667, 0.1893], ["N", 0.8333, 0.1667, 0.1893], ["Ga", 0.0, 0.5, 0.2333], ["Ga", 0.1667, 0.8333, 0.2333], ["Ga", 0.0, 0.0, 0.2333], ["Ga", 0.1667, 0.3333, 0.2333], ["Ga", 0.3333, 0.6667, 0.2333], ["Ga", 0.3333, 0.1667, 0.2333], ["Ga", 0.5, 0.5, 0.2333], ["Ga", 0.6667, 0.8333, 0.2333], ["Ga", 0.5, 0.0, 0.2333], ["Ga", 0.6667, 0.3333, 0.2333], ["Ga", 0.8333, 0.6667, 0.2333], ["Ga", 0.8333, 0.1667, 0.2333], ["N", 0.1667, 0.6667, 0.2476], ["N", 0.3333, 1.0, 0.2476], ["N", 0.1667, 0.1667, 0.2476], ["N", 0.3333, 0.5, 0.2476], ["N", 0.5, 0.8333, 0.2476], ["N", 0.5, 0.3333, 0.2476], ["N", 0.6667, 0.6667, 0.2476], ["N", 0.8333, 1.0, 0.2476], ["N", 0.6667, 0.1667, 0.2476], ["N", 0.8333, 0.5, 0.2476], ["N", 0.0, 0.8333, 0.2476], ["N", 1.0, 0.3333, 0.2476], ["H", 0.3333, 1.0, 0.2705], ["H", 0.1667, 0.1667, 0.2705], ["H", 0.3333, 0.5, 0.2705], ["H", 0.5, 0.8333, 0.2705], ["H", 0.6667, 0.6667, 0.2705], ["H", 0.6667, 0.1667, 0.2705], ["H", 0.8333, 0.5, 0.2705], ["H", 0.0, 0.8333, 0.2705], ["H", 1.0, 0.3333, 0.2705], ["O", 0.4883, 0.2578, 0.7876], ["O", 0.0515, 0.2757, 0.8427], ["O", 0.8262, 0.5403, 0.7828], ["Sc", 0.5411, 0.1279, 0.8098], ["Hf", 0.8489, 0.3482, 0.9331], ["Sc", 0.1706, 0.9976, 0.9325], ["O", 0.7383, 0.0634, 0.8433], ["O", 0.8352, 0.1571, 0.6726], ["Sc", 0.9255, 0.9398, 0.7508], ["O", 0.3119, 0.6564, 0.6697], ["O", 0.7168, 0.2307, 0.9002], ["O", 0.2521, 0.949, 0.8528], ["Hf", 0.5844, 0.7092, 0.7629], ["Hf", 0.3226, 0.845, 0.8785], ["N", 0.3815, 0.5245, 0.8421], ["O", 0.2858, 0.4489, 0.7224], ["O", 0.5017, 0.9845, 0.674], ["Sc", 0.8772, 0.2258, 0.8673], ["Sc", 0.3788, 0.6904, 0.823], ["N", 0.1859, 0.178, 0.905], ["O", 0.8872, 0.5132, 0.9038], ["O", 0.5276, 0.1923, 0.8503], ["O", 0.8722, 0.1968, 0.9568], ["N", 0.6213, 0.4872, 0.8436], ["Sc", 0.0095, 0.168, 0.6958], ["O", 0.3752, 0.9373, 0.7955], ["O", 0.1814, 0.3413, 0.9558], ["Hf", 0.0123, 0.162, 0.9278], ["Hf", 0.1608, 0.9862, 0.6964], ["Hf", 0.9986, 0.6482, 0.7434], ["O", 0.5065, 0.5109, 0.6703], ["O", 0.0137, 0.0074, 0.6719], ["O", 0.9228, 0.0887, 0.7844], ["Sc", 0.9283, 0.8547, 0.8674], ["O", 0.0202, 0.0257, 0.9573], ["O", 0.6683, 0.8198, 0.9624], ["Sc", 0.4363, 0.3932, 0.8152], ["Sc", 0.1625, 0.4934, 0.6955], ["Hf", 0.3261, 0.812, 0.6955], ["N", 0.1756, 0.6618, 0.7243], ["O", 0.3284, 0.0026, 0.9069], ["O", 0.0201, 0.8336, 0.9049], ["Sc", 0.2234, 0.3571, 0.8692], ["Sc", 0.2997, 0.1663, 0.762], ["Hf", 0.5146, 0.8324, 0.9418], ["O", 0.0252, 0.3454, 0.9057], ["O", 0.5773, 0.5463, 0.7855], ["O", 0.0002, 0.8197, 0.7295], ["O", 0.5182, 0.9983, 0.9615], ["O", 0.516, 0.9428, 0.9059], ["N", 0.3303, 0.1595, 0.6759], ["O", 0.6558, 0.5476, 0.9019], ["O", 0.3531, 0.6343, 0.7759], ["Sc", 0.1985, 0.515, 0.9297], ["Sc", 0.6301, 0.4271, 0.7548], ["O", 0.275, 0.2354, 0.8426], ["O", 0.8605, 0.0568, 0.8967], ["Sc", 0.8805, 0.4111, 0.8031], ["O", 0.0127, 0.3886, 0.7779], ["O", 0.7334, 0.226, 0.7888], ["O", 0.82, 0.4698, 0.727], ["O", 0.1499, 0.0164, 0.7895], ["Sc", 0.4934, 0.149, 0.6996], ["Sc", 0.0024, 0.6826, 0.9341], ["O", 0.6562, 0.3018, 0.6719], ["Sc", 0.6717, 0.9716, 0.704], ["Sc", 0.774, 0.9343, 0.8155], ["Sc", 0.5192, 0.1325, 0.9279], ["Hf", 0.6743, 0.6721, 0.6919], ["O", 0.347, 0.1623, 0.9572], ["O", 0.9783, 0.989, 0.8359], ["O", 0.592, 0.7497, 0.9086], ["O", 0.9918, 0.3294, 0.7195], ["O", 0.1341, 0.1112, 0.7273], ["Sc", 0.2076, 0.4391, 0.7626], ["Sc", 0.7615, 0.6371, 0.8149], ["Sc", 0.3747, 0.3597, 0.6986], ["O", 0.3417, 0.6709, 0.9583], ["O", 0.1823, 0.8407, 0.6706], ["O", 0.4696, 0.8246, 0.8562], ["Sc", 0.0169, 0.5963, 0.8662], ["O", 0.7938, 0.7994, 0.783], ["O", 0.878, 0.4065, 0.8486], ["O", 0.4623, 0.2759, 0.7288], ["O", 0.5802, 0.8328, 0.7954], ["O", 0.1832, 0.673, 0.9023], ["O", 0.1566, 0.8399, 0.9591], ["O", 0.8624, 0.0604, 0.7274], ["O", 0.7164, 0.8131, 0.7278], ["Sc", 0.6666, 0.3811, 0.8768], ["O", 0.6874, 0.1636, 0.7221], ["O", 0.4809, 0.8383, 0.7278], ["O", 0.9536, 0.7131, 0.841], ["O", 0.8239, 0.666, 0.6714], ["O", 0.486, 0.2795, 0.9039], ["Hf", 0.6702, 0.6475, 0.9396], ["O", 0.3202, 0.9748, 0.7223], ["Sc", 0.3417, 0.1418, 0.8725], ["Sc", 0.1699, 0.8624, 0.8129], ["Hf", 0.5592, 0.6039, 0.8697], ["O", 0.3375, 0.4811, 0.9052], ["O", 0.1736, 0.3295, 0.6716], ["Hf", 0.101, 0.1625, 0.8119], ["Sc", 0.6612, 0.9223, 0.8778], ["O", 0.122, 0.7228, 0.7795], ["O", 0.5838, 0.5485, 0.7285], ["O", 0.0217, 0.5102, 0.9567], ["O", 0.6597, 0.8295, 0.6711], ["O", 0.505, 0.4937, 0.96], ["O", 0.6782, 0.3046, 0.9572], ["Hf", 0.8257, 0.3364, 0.696], ["Sc", 0.3585, 0.3296, 0.931], ["N", 0.7199, 0.7837, 0.8516], ["Sc", 0.326, 0.7982, 0.761], ["Sc", 0.8601, 0.2047, 0.7567], ["O", 0.9909, 0.4718, 0.6702], ["N", 0.2561, 0.305, 0.783], ["O", 0.2015, 0.6924, 0.8416], ["N", 0.8376, 0.66, 0.9583]]}, "structure_after_r2scan": {"lattice_angstrom": [[9.567, 5.524, 0.0], [-9.567, 5.524, 0.0], [0.0, 0.0, 44.539]], "sites_fractional": [["Ga", 0.9959, 0.4967, 0.6289], ["Ga", 0.1653, 0.8326, 0.6286], ["Ga", 0.9981, 0.9988, 0.6298], ["Ga", 0.1654, 0.3303, 0.6297], ["Ga", 0.3296, 0.6638, 0.6285], ["Ga", 0.3302, 0.1648, 0.6331], ["Ga", 0.4982, 0.4997, 0.6288], ["Ga", 0.6634, 0.8332, 0.6293], ["Ga", 0.4986, 0.9985, 0.631], ["Ga", 0.661, 0.3297, 0.6301], ["Ga", 0.8315, 0.6655, 0.6307], ["Ga", 0.8314, 0.1643, 0.6306], ["N", 0.1621, 0.6643, 0.615], ["N", 0.334, 0.0007, 0.616], ["N", 0.1657, 0.1647, 0.6156], ["N", 0.3306, 0.4981, 0.6152], ["N", 0.4964, 0.8322, 0.6156], ["N", 0.4962, 0.3312, 0.6161], ["N", 0.6653, 0.6671, 0.6153], ["N", 0.8315, 0.9986, 0.6158], ["N", 0.6648, 0.164, 0.6161], ["N", 0.8286, 0.4975, 0.616], ["N", 0.9977, 0.8318, 0.6158], ["N", 0.9981, 0.33, 0.6154], ["Ga", 0.1659, 0.6665, 0.5714], ["Ga", 0.3342, 0.0011, 0.5722], ["Ga", 0.1673, 0.1665, 0.5721], ["Ga", 0.3328, 0.4995, 0.5715], ["Ga", 0.4997, 0.8338, 0.5717], ["Ga", 0.499, 0.3323, 0.5722], ["Ga", 0.6668, 0.6669, 0.5717], ["Ga", 0.8335, 0.0002, 0.5719], ["Ga", 0.6664, 0.1661, 0.5721], ["Ga", 0.8324, 0.4998, 0.572], ["Ga", 0.9995, 0.8332, 0.5718], ["Ga", 0.9999, 0.3325, 0.5718], ["N", 0.0, 0.5, 0.5573], ["N", 0.1667, 0.8333, 0.5573], ["N", 0.0, 0.0, 0.5573], ["N", 0.1667, 0.3333, 0.5573], ["N", 0.3333, 0.6667, 0.5573], ["N", 0.3333, 0.1667, 0.5573], ["N", 0.5, 0.5, 0.5573], ["N", 0.6667, 0.8333, 0.5573], ["N", 0.5, 0.0, 0.5573], ["N", 0.6667, 0.3333, 0.5573], ["N", 0.8333, 0.6667, 0.5573], ["N", 0.8333, 0.1667, 0.5573], ["Ga", 0.0, 0.5, 0.5133], ["Ga", 0.1667, 0.8333, 0.5133], ["Ga", 0.0, 0.0, 0.5133], ["Ga", 0.1667, 0.3333, 0.5133], ["Ga", 0.3333, 0.6667, 0.5133], ["Ga", 0.3333, 0.1667, 0.5133], ["Ga", 0.5, 0.5, 0.5133], ["Ga", 0.6667, 0.8333, 0.5133], ["Ga", 0.5, 0.0, 0.5133], ["Ga", 0.6667, 0.3333, 0.5133], ["Ga", 0.8333, 0.6667, 0.5133], ["Ga", 0.8333, 0.1667, 0.5133], ["N", 0.1667, 0.6667, 0.499], ["N", 0.3333, 1.0, 0.499], ["N", 0.1667, 0.1667, 0.499], ["N", 0.3333, 0.5, 0.499], ["N", 0.5, 0.8333, 0.499], ["N", 0.5, 0.3333, 0.499], ["N", 0.6667, 0.6667, 0.499], ["N", 0.8333, 1.0, 0.499], ["N", 0.6667, 0.1667, 0.499], ["N", 0.8333, 0.5, 0.499], ["N", 0.0, 0.8333, 0.499], ["N", 1.0, 0.3333, 0.499], ["Ga", 0.1667, 0.6667, 0.455], ["Ga", 0.3333, 1.0, 0.455], ["Ga", 0.1667, 0.1667, 0.455], ["Ga", 0.3333, 0.5, 0.455], ["Ga", 0.5, 0.8333, 0.455], ["Ga", 0.5, 0.3333, 0.455], ["Ga", 0.6667, 0.6667, 0.455], ["Ga", 0.8333, 1.0, 0.455], ["Ga", 0.6667, 0.1667, 0.455], ["Ga", 0.8333, 0.5, 0.455], ["Ga", 0.0, 0.8333, 0.455], ["Ga", 1.0, 0.3333, 0.455], ["N", 0.0, 0.5, 0.4406], ["N", 0.1667, 0.8333, 0.4406], ["N", 0.0, 0.0, 0.4406], ["N", 0.1667, 0.3333, 0.4406], ["N", 0.3333, 0.6667, 0.4406], ["N", 0.3333, 0.1667, 0.4406], ["N", 0.5, 0.5, 0.4406], ["N", 0.6667, 0.8333, 0.4406], ["N", 0.5, 0.0, 0.4406], ["N", 0.6667, 0.3333, 0.4406], ["N", 0.8333, 0.6667, 0.4406], ["N", 0.8333, 0.1667, 0.4406], ["Ga", 0.0, 0.5, 0.3967], ["Ga", 0.1667, 0.8333, 0.3967], ["Ga", 0.0, 0.0, 0.3967], ["Ga", 0.1667, 0.3333, 0.3967], ["Ga", 0.3333, 0.6667, 0.3967], ["Ga", 0.3333, 0.1667, 0.3967], ["Ga", 0.5, 0.5, 0.3967], ["Ga", 0.6667, 0.8333, 0.3967], ["Ga", 0.5, 0.0, 0.3967], ["Ga", 0.6667, 0.3333, 0.3967], ["Ga", 0.8333, 0.6667, 0.3967], ["Ga", 0.8333, 0.1667, 0.3967], ["N", 0.1667, 0.6667, 0.3823], ["N", 0.3333, 1.0, 0.3823], ["N", 0.1667, 0.1667, 0.3823], ["N", 0.3333, 0.5, 0.3823], ["N", 0.5, 0.8333, 0.3823], ["N", 0.5, 0.3333, 0.3823], ["N", 0.6667, 0.6667, 0.3823], ["N", 0.8333, 1.0, 0.3823], ["N", 0.6667, 0.1667, 0.3823], ["N", 0.8333, 0.5, 0.3823], ["N", 0.0, 0.8333, 0.3823], ["N", 1.0, 0.3333, 0.3823], ["H", 0.3333, 1.0, 0.3594], ["H", 0.1667, 0.1667, 0.3594], ["H", 0.3333, 0.5, 0.3594], ["H", 0.5, 0.8333, 0.3594], ["H", 0.6667, 0.6667, 0.3594], ["H", 0.6667, 0.1667, 0.3594], ["H", 0.8333, 0.5, 0.3594], ["H", 0.0, 0.8333, 0.3594], ["H", 1.0, 0.3333, 0.3594], ["Ga", 0.0041, 0.5033, 0.9996], ["Ga", 0.1674, 0.8372, 0.9997], ["Ga", 0.0022, 0.0022, 0.9987], ["Ga", 0.1688, 0.3346, 0.9981], ["Ga", 0.3332, 0.6667, 0.0012], ["Ga", 0.3365, 0.1671, 0.9987], ["Ga", 0.5016, 0.4996, 0.0016], ["Ga", 0.6709, 0.8344, 0.0037], ["Ga", 0.5034, 0.0042, 0.0026], ["Ga", 0.6694, 0.3335, 0.9989], ["Ga", 0.8371, 0.6684, 0.9994], ["Ga", 0.8378, 0.171, 0.9984], ["N", 0.1684, 0.67, 0.0141], ["N", 0.3348, 0.0019, 0.0146], ["N", 0.1703, 0.1696, 0.0133], ["N", 0.3337, 0.5002, 0.0142], ["N", 0.5004, 0.8335, 0.0151], ["N", 0.5031, 0.3326, 0.0139], ["N", 0.6684, 0.6658, 0.0156], ["N", 0.8377, 0.0053, 0.0139], ["N", 0.6726, 0.1697, 0.0146], ["N", 0.836, 0.4993, 0.014], ["N", 0.0014, 0.8375, 0.0147], ["N", 0.0046, 0.3367, 0.0136], ["Ga", 0.1663, 0.6672, 0.0581], ["Ga", 0.3328, 0.0003, 0.0583], ["Ga", 0.1673, 0.1672, 0.0574], ["Ga", 0.3327, 0.4994, 0.0582], ["Ga", 0.4996, 0.8331, 0.0589], ["Ga", 0.5005, 0.3325, 0.058], ["Ga", 0.6673, 0.666, 0.0588], ["Ga", 0.8352, 0.002, 0.0581], ["Ga", 0.6685, 0.1679, 0.0582], ["Ga", 0.8335, 0.4997, 0.0578], ["Ga", 0.9999, 0.8341, 0.058], ["Ga", 0.0009, 0.3339, 0.0576], ["N", 0.0, 0.5, 0.0727], ["N", 0.1667, 0.8333, 0.0727], ["N", 0.0, 0.0, 0.0727], ["N", 0.1667, 0.3333, 0.0727], ["N", 0.3333, 0.6667, 0.0727], ["N", 0.3333, 0.1667, 0.0727], ["N", 0.5, 0.5, 0.0727], ["N", 0.6667, 0.8333, 0.0727], ["N", 0.5, 0.0, 0.0727], ["N", 0.6667, 0.3333, 0.0727], ["N", 0.8333, 0.6667, 0.0727], ["N", 0.8333, 0.1667, 0.0727], ["Ga", 0.0, 0.5, 0.1166], ["Ga", 0.1667, 0.8333, 0.1166], ["Ga", 0.0, 0.0, 0.1166], ["Ga", 0.1667, 0.3333, 0.1166], ["Ga", 0.3333, 0.6667, 0.1166], ["Ga", 0.3333, 0.1667, 0.1166], ["Ga", 0.5, 0.5, 0.1166], ["Ga", 0.6667, 0.8333, 0.1166], ["Ga", 0.5, 0.0, 0.1166], ["Ga", 0.6667, 0.3333, 0.1166], ["Ga", 0.8333, 0.6667, 0.1166], ["Ga", 0.8333, 0.1667, 0.1166], ["N", 0.1667, 0.6667, 0.131], ["N", 0.3333, 1.0, 0.131], ["N", 0.1667, 0.1667, 0.131], ["N", 0.3333, 0.5, 0.131], ["N", 0.5, 0.8333, 0.131], ["N", 0.5, 0.3333, 0.131], ["N", 0.6667, 0.6667, 0.131], ["N", 0.8333, 1.0, 0.131], ["N", 0.6667, 0.1667, 0.131], ["N", 0.8333, 0.5, 0.131], ["N", 0.0, 0.8333, 0.131], ["N", 1.0, 0.3333, 0.131], ["Ga", 0.1667, 0.6667, 0.1749], ["Ga", 0.3333, 1.0, 0.1749], ["Ga", 0.1667, 0.1667, 0.1749], ["Ga", 0.3333, 0.5, 0.1749], ["Ga", 0.5, 0.8333, 0.1749], ["Ga", 0.5, 0.3333, 0.1749], ["Ga", 0.6667, 0.6667, 0.1749], ["Ga", 0.8333, 1.0, 0.1749], ["Ga", 0.6667, 0.1667, 0.1749], ["Ga", 0.8333, 0.5, 0.1749], ["Ga", 0.0, 0.8333, 0.1749], ["Ga", 1.0, 0.3333, 0.1749], ["N", 0.0, 0.5, 0.1893], ["N", 0.1667, 0.8333, 0.1893], ["N", 0.0, 0.0, 0.1893], ["N", 0.1667, 0.3333, 0.1893], ["N", 0.3333, 0.6667, 0.1893], ["N", 0.3333, 0.1667, 0.1893], ["N", 0.5, 0.5, 0.1893], ["N", 0.6667, 0.8333, 0.1893], ["N", 0.5, 0.0, 0.1893], ["N", 0.6667, 0.3333, 0.1893], ["N", 0.8333, 0.6667, 0.1893], ["N", 0.8333, 0.1667, 0.1893], ["Ga", 0.0, 0.5, 0.2333], ["Ga", 0.1667, 0.8333, 0.2333], ["Ga", 0.0, 0.0, 0.2333], ["Ga", 0.1667, 0.3333, 0.2333], ["Ga", 0.3333, 0.6667, 0.2333], ["Ga", 0.3333, 0.1667, 0.2333], ["Ga", 0.5, 0.5, 0.2333], ["Ga", 0.6667, 0.8333, 0.2333], ["Ga", 0.5, 0.0, 0.2333], ["Ga", 0.6667, 0.3333, 0.2333], ["Ga", 0.8333, 0.6667, 0.2333], ["Ga", 0.8333, 0.1667, 0.2333], ["N", 0.1667, 0.6667, 0.2476], ["N", 0.3333, 1.0, 0.2476], ["N", 0.1667, 0.1667, 0.2476], ["N", 0.3333, 0.5, 0.2476], ["N", 0.5, 0.8333, 0.2476], ["N", 0.5, 0.3333, 0.2476], ["N", 0.6667, 0.6667, 0.2476], ["N", 0.8333, 1.0, 0.2476], ["N", 0.6667, 0.1667, 0.2476], ["N", 0.8333, 0.5, 0.2476], ["N", 0.0, 0.8333, 0.2476], ["N", 1.0, 0.3333, 0.2476], ["H", 0.3333, 1.0, 0.2705], ["H", 0.1667, 0.1667, 0.2705], ["H", 0.3333, 0.5, 0.2705], ["H", 0.5, 0.8333, 0.2705], ["H", 0.6667, 0.6667, 0.2705], ["H", 0.6667, 0.1667, 0.2705], ["H", 0.8333, 0.5, 0.2705], ["H", 0.0, 0.8333, 0.2705], ["H", 1.0, 0.3333, 0.2705], ["O", 0.4758, 0.2648, 0.7879], ["O", 0.0399, 0.2826, 0.8427], ["O", 0.8127, 0.5445, 0.783], ["Sc", 0.5275, 0.1336, 0.8094], ["Hf", 0.8422, 0.3517, 0.9329], ["Sc", 0.1641, 0.0003, 0.9321], ["O", 0.7286, 0.07, 0.8435], ["O", 0.8305, 0.1591, 0.6727], ["Sc", 0.9216, 0.9467, 0.7527], ["O", 0.3057, 0.6604, 0.6697], ["O", 0.7092, 0.2334, 0.9004], ["O", 0.2415, 0.9543, 0.852], ["Hf", 0.5722, 0.7143, 0.763], ["Hf", 0.311, 0.8489, 0.8779], ["N", 0.3686, 0.5278, 0.8424], ["O", 0.2807, 0.4563, 0.7226], ["O", 0.4956, 0.9868, 0.6739], ["Sc", 0.8665, 0.2318, 0.8673], ["Sc", 0.3638, 0.6917, 0.8232], ["N", 0.1786, 0.181, 0.9047], ["O", 0.8813, 0.5166, 0.9041], ["O", 0.5177, 0.1992, 0.85], ["O", 0.8665, 0.2001, 0.9567], ["N", 0.6083, 0.491, 0.8437], ["Sc", 0.0038, 0.1705, 0.6962], ["O", 0.3574, 0.9502, 0.7942], ["O", 0.1767, 0.3449, 0.9558], ["Hf", 0.0042, 0.1639, 0.9275], ["Hf", 0.1532, 0.988, 0.6966], ["Hf", 0.9886, 0.6519, 0.7432], ["O", 0.5007, 0.5129, 0.6705], ["O", 0.0088, 0.0109, 0.6716], ["O", 0.9081, 0.0943, 0.785], ["Sc", 0.9155, 0.8607, 0.8678], ["O", 0.0145, 0.0291, 0.9572], ["O", 0.6595, 0.8216, 0.9622], ["Sc", 0.4234, 0.3978, 0.8152], ["Sc", 0.156, 0.4969, 0.6955], ["Hf", 0.3193, 0.8156, 0.6956], ["N", 0.1656, 0.6653, 0.724], ["O", 0.321, 0.0081, 0.9062], ["O", 0.0148, 0.836, 0.9044], ["Sc", 0.2113, 0.36, 0.8692], ["Sc", 0.2875, 0.1699, 0.762], ["Hf", 0.5064, 0.8349, 0.9412], ["O", 0.0183, 0.3473, 0.9058], ["O", 0.5636, 0.5513, 0.7859], ["O", 0.9914, 0.8249, 0.7293], ["O", 0.5132, 0.001, 0.9614], ["O", 0.5052, 0.9453, 0.9057], ["N", 0.3257, 0.1622, 0.6757], ["O", 0.6492, 0.5532, 0.9017], ["O", 0.34, 0.6396, 0.7764], ["Sc", 0.1914, 0.5184, 0.9294], ["Sc", 0.6185, 0.43, 0.756], ["O", 0.2622, 0.239, 0.8422], ["O", 0.8522, 0.0573, 0.8965], ["Sc", 0.8667, 0.4149, 0.8031], ["O", 0.9988, 0.3939, 0.7776], ["O", 0.7194, 0.2316, 0.7882], ["O", 0.8128, 0.4703, 0.7273], ["O", 0.1228, 0.016, 0.7868], ["Sc", 0.4871, 0.1525, 0.7], ["Sc", 0.9976, 0.6863, 0.9339], ["O", 0.6514, 0.3037, 0.6717], ["Sc", 0.665, 0.9719, 0.7045], ["Sc", 0.7594, 0.9391, 0.8152], ["Sc", 0.5121, 0.1356, 0.9274], ["Hf", 0.6672, 0.6743, 0.6925], ["O", 0.3421, 0.165, 0.9569], ["O", 0.9686, 0.9932, 0.8359], ["O", 0.5843, 0.7549, 0.9083], ["O", 0.9868, 0.3328, 0.7197], ["O", 0.1329, 0.1214, 0.7261], ["Sc", 0.1949, 0.4446, 0.7623], ["Sc", 0.7487, 0.6432, 0.8151], ["Sc", 0.3657, 0.3617, 0.6992], ["O", 0.3365, 0.6727, 0.9583], ["O", 0.1757, 0.8445, 0.6703], ["O", 0.4589, 0.8324, 0.8553], ["Sc", 0.0043, 0.6033, 0.8659], ["O", 0.7809, 0.8046, 0.7832], ["O", 0.8648, 0.412, 0.8487], ["O", 0.4539, 0.2783, 0.729], ["O", 0.5675, 0.8408, 0.7948], ["O", 0.1761, 0.6765, 0.9024], ["O", 0.1521, 0.8434, 0.959], ["O", 0.8579, 0.0637, 0.7279], ["O", 0.7027, 0.8164, 0.7277], ["Sc", 0.6566, 0.3862, 0.8762], ["O", 0.6817, 0.1651, 0.7219], ["O", 0.4707, 0.8424, 0.728], ["O", 0.9411, 0.7198, 0.841], ["O", 0.8166, 0.6679, 0.6717], ["O", 0.4785, 0.2835, 0.9037], ["Hf", 0.6651, 0.652, 0.9393], ["O", 0.3124, 0.978, 0.7219], ["Sc", 0.3315, 0.1465, 0.8721], ["Sc", 0.1531, 0.87, 0.8122], ["Hf", 0.5469, 0.6077, 0.87], ["O", 0.3308, 0.4847, 0.9052], ["O", 0.1693, 0.3329, 0.6718], ["Hf", 0.0863, 0.1684, 0.8121], ["Sc", 0.6505, 0.9275, 0.8775], ["O", 0.1101, 0.7285, 0.7793], ["O", 0.5787, 0.5518, 0.7288], ["O", 0.0161, 0.5133, 0.9568], ["O", 0.6538, 0.831, 0.671], ["O", 0.5013, 0.4972, 0.9598], ["O", 0.673, 0.308, 0.9573], ["Hf", 0.8198, 0.3393, 0.6963], ["Sc", 0.3526, 0.3335, 0.9309], ["N", 0.707, 0.7879, 0.8511], ["Sc", 0.3152, 0.8048, 0.7612], ["Sc", 0.8484, 0.2088, 0.7568], ["O", 0.9833, 0.4719, 0.6699], ["N", 0.2421, 0.3084, 0.7827], ["O", 0.1891, 0.6971, 0.8417], ["N", 0.8315, 0.6628, 0.958]]}, "definitions": "The barrier for holes is the channel's valence edge less the insulator's, and that for electrons is the insulator's conduction edge less the channel's. By our own rule, the glass's valence edge passes over one filled level for every 20 anions, which in oxides usually puts it 0.2 to 0.7 eV under the highest, and with nitrogen can put it further. Its conduction edge passes over up to as many empty levels that are spread over fewer than ten atoms.", "run_times": ["r²SCAN and HSE06 on the channel's crystal (4 atoms): 11 s on 16 vCPUs (Intel Xeon).", "melt, quench and vibrations of the glass with PET-MAD, 6 runs (103 atoms): 2,882 to 3,126 s each on 4 vCPUs (AMD EPYC).", "r²SCAN relaxation of the glass in the DFT code, 6 runs (103 atoms): 151 to 494 s each on 16 vCPUs (AMD EPYC, Intel Xeon).", "levels of the glass in the DFT code, once with HSE06 and twice with dielectric-dependent PBE0, 6 runs (103 atoms): 310 to 1,137 s each on 16 vCPUs (AMD EPYC, Intel Xeon).", "melt and quench of the insulator on the channel with PET-MAD, 10 runs (287 atoms): 1,203 to 3,699 s each on 16 vCPUs (AMD EPYC).", "r²SCAN relaxation of the stack in the DFT code, 10 runs (377 atoms): 446 to 960 s each on 16 vCPUs (AMD EPYC, Intel Xeon)."]}